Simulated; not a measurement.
{"material": "amorphous Si₇₃H₁₉C₈ at 1.978 g/cm³", "family": "covalent amorphous films", "design": {"base": "Si", "second": "H", "second_percent": 19, "third": "C", "third_percent": 8, "fourth": null, "fourth_percent": 0, "packing": 87}, "nominal_atomic_percent": {"C": 8.0, "H": 19.0, "Si": 73.0}, "method": "One cell of this glass, which learned potentials quenched from the melt and DFT then relaxed. One cell's values scatter about the glass's. Springs hindered gas molecules from forming while it was hot, and where there is Si they also hinder any O from bonding to C or H. The density is an input. So fast a quench leaves far more dangling bonds than a real film has, and the composition may really crystallise or unmix. VASP then calculated the cells in r²SCAN+rVV10 at one k-point, without spin. A cell counts as relaxed if no force is over 0.15 eV/Å. A learned potential proposes how the ions follow a strain or a field, and directions in which it slides are pinned. That can leave one cell's modulus a fifth too high. The moduli are Voigt's averages, an upper bound. Neighbours are counted within 0.4 Å of the sum of their covalent radii but not across four-membered rings, and their means are over the atoms other than hydrogen. The mean bond length averages each kind of bond's median, and leaves out bonds to hydrogen. The formation energy is from the elements' crystals and molecules, whose runs had their own cutoff and k-meshes, with no correction. The electrons' responses are plain r²SCAN's. The spectrum is of independent electrons on a finer mesh, with the empty bands raised by HSE06's shift. The index is at 633 nm, from ε∞ in a finite field, with that spectrum's dispersion. A defect's absorption can pull a cell's index below √ε∞.", "check_against_measurements": {"summary": "Against measurements on deposited films, at their measured densities, this method's mean error, and its root-mean-square error in a change, were: Young's modulus 15% high and 31% (9 cases, and 4 with no value); index 31% high and 76% (10 cases, and 7 with no value); dielectric constant κ 4% low and 23% (13 cases, and 1 with no value). Over amorphous materials of all sorts, they were 1% high and 2% for 50 bond lengths, and 1% high and 13% for 53 coordination numbers. The index did no better than predicting no change. No formation energy or thermal conductivity was compared.", "properties": {"Young's modulus": {"bar": "missed, with an error in a change of 31%, against a bar of 22% and 143% for predicting no change", "least_change_taken_as_resolved": "37%"}, "dielectric constant κ": {"bar": "missed, with an error in a change of 23%, against a bar of 15% and 40% for predicting no change", "least_change_taken_as_resolved": "27%"}, "mean bond length": {"bar": "missed, with an error in a change of 2.7% among films, against a bar of 2% and 22% for predicting no change", "least_change_taken_as_resolved": "4%"}, "mean coordination number": {"bar": "missed, with an error in a change of 13% (15% among films), against a bar of 10% and 69% for predicting no change", "least_change_taken_as_resolved": "17%"}}, "failed": {"refractive index": "an error in a change of 76%, against a bar of 3.5% and 18% for predicting no change"}}, "caution": "Some of these results are doubtful; see the notes after them.", "atoms_in_the_cell": {"C": 10, "H": 22, "Si": 85}, "density_g_per_cm3": 1.978, "youngs_modulus_gpa": 88.819, "mean_coordination": 3.968, "mean_bond_length_angstrom": 2.317, "formation_energy_ev_per_atom": 0.227, "pressure_gpa": -3.221, "bulk_modulus_gpa": 49.53, "shear_modulus_gpa": 36.973, "hse06_gap_between_levels_at_gamma_ev": 0.529, "failures": ["It gave no response to a field. Its gap in r²SCAN is under 0.25 eV, which is too narrow for a finite field."], "structure_from_the_learned_potential": {"cubic_cell_side_angstrom": 12.853, "positions_angstrom": {"C": [[9.713, 6.182, 6.067], [12.502, 3.919, 3.579], [10.988, 8.638, 7.353], [0.475, 10.656, 9.288], [10.292, 5.48, 5.085], [8.648, 7.058, 8.405], [11.562, 7.025, 3.23], [2.105, 11.944, 5.328], [12.534, 7.961, 2.522], [0.601, 9.176, 8.847]], "H": [[8.498, 8.119, 8.64], [7.37, 10.745, 9.815], [1.275, 11.228, 5.344], [12.16, 8.992, 2.579], [10.63, 11.838, 0.14], [11.706, 2.657, 5.828], [0.333, 10.687, 10.375], [10.692, 9.275, 8.194], [8.434, 0.769, 10.149], [11.698, 9.176, 10.967], [11.303, 12.713, 6.589], [10.414, 8.976, 6.483], [12.824, 1.067, 12.225], [0.155, 10.143, 6.329], [0.769, 0.231, 1.639], [11.672, 12.728, 2.906], [10.883, 6.568, 2.508], [10.916, 7.613, 3.89], [12.756, 8.593, 9.456], [12.424, 11.11, 8.862], [9.391, 11.814, 8.91], [0.946, 3.729, 5.941]], "Si": [[7.86, 3.912, 9.567], [9.161, 9.114, 12.641], [2.919, 11.68, 3.561], [4.849, 0.348, 7.31], [2.213, 0.414, 1.972], [3.344, 4.193, 11.644], [8.732, 1.845, 6.564], [12.053, 5.617, 4.433], [6.337, 9.531, 3.841], [3.679, 0.449, 0.097], [7.983, 6.703, 6.653], [10.074, 0.044, 5.755], [3.212, 8.571, 11.428], [8.702, 8.528, 2.045], [2.151, 8.236, 0.626], [10.533, 6.063, 10.926], [10.87, 2.999, 2.851], [4.294, 6.466, 11.462], [0.923, 4.736, 9.116], [6.389, 9.655, 10.123], [5.249, 11.555, 3.166], [6.494, 5.477, 1.517], [2.147, 2.873, 8.299], [11.4, 5.1, 8.847], [6.395, 4.978, 6.287], [9.881, 3.115, 8.461], [2.69, 2.718, 2.423], [5.801, 4.375, 8.489], [3.555, 9.121, 7.302], [0.783, 7.122, 5.588], [7.71, 12.561, 0.542], [4.972, 8.374, 2.302], [11.177, 8.14, 11.903], [7.693, 3.444, 5.054], [12.812, 8.865, 7.07], [6.315, 3.163, 1.267], [2.939, 6.869, 6.366], [2.814, 9.465, 2.563], [0.135, 2.818, 5.075], [3.574, 12.346, 10.731], [1.875, 11.945, 8.937], [10.54, 0.65, 3.502], [2.296, 8.519, 9.209], [4.706, 6.178, 2.937], [9.766, 12.622, 10.109], [6.984, 0.12, 6.273], [0.96, 4.286, 2.229], [8.386, 11.023, 5.9], [12.804, 7.593, 0.681], [7.401, 7.999, 11.476], [4.081, 3.11, 9.619], [8.566, 10.296, 3.567], [7.103, 8.913, 6.174], [6.112, 2.558, 3.57], [9.303, 4.553, 3.787], [8.373, 6.244, 10.1], [4.114, 2.774, 0.515], [8.723, 6.055, 1.984], [2.463, 6.242, 2.155], [3.357, 2.031, 6.384], [0.913, 4.13, 11.425], [4.707, 10.435, 11.578], [4.417, 5.456, 5.106], [7.226, 1.883, 10.621], [1.43, 0.837, 5.843], [12.712, 5.267, 0.385], [5.09, 0.988, 9.673], [1.346, 7.891, 3.448], [6.663, 0.358, 3.95], [5.811, 7.266, 0.201], [10.312, 5.127, 0.22], [4.969, 6.448, 9.191], [3.976, 3.206, 4.413], [12.139, 2.273, 11.664], [5.434, 11.761, 0.702], [8.54, 12.496, 2.714], [7.971, 1.97, 0.029], [9.416, 11.46, 12.202], [10.304, 2.829, 0.405], [10.385, 6.885, 7.656], [11.36, 1.479, 9.53], [3.159, 11.476, 6.914], [5.649, 8.595, 8.132], [2.637, 6.319, 8.606], [0.687, 1.005, 8.231]]}}, "structure_relaxed_by_dft": {"cubic_cell_side_angstrom": 12.853, "positions_angstrom": {"C": [[9.696, 6.19, 6.041], [12.525, 3.919, 3.589], [10.976, 8.64, 7.355], [0.463, 10.659, 9.256], [10.293, 5.491, 5.055], [8.629, 7.035, 8.392], [11.558, 7.067, 3.22], [2.088, 11.943, 5.338], [12.536, 7.989, 2.497], [0.592, 9.177, 8.815]], "H": [[8.47, 8.099, 8.632], [7.385, 10.732, 9.826], [1.259, 11.218, 5.362], [12.179, 9.03, 2.556], [10.624, 11.852, 0.143], [11.658, 2.628, 5.813], [0.276, 10.692, 10.341], [10.687, 9.282, 8.2], [8.441, 0.768, 10.137], [11.777, 9.117, 10.885], [11.303, 12.722, 6.615], [10.387, 8.964, 6.485], [0.066, 1.027, 12.151], [0.121, 10.161, 6.299], [0.72, 0.278, 1.629], [11.661, 12.684, 2.926], [10.856, 6.628, 2.502], [10.927, 7.66, 3.898], [12.728, 8.586, 9.405], [12.433, 11.131, 8.793], [9.367, 11.827, 8.916], [0.901, 3.712, 6.019]], "Si": [[7.873, 3.902, 9.573], [9.234, 9.064, 12.598], [2.869, 11.697, 3.555], [4.843, 0.385, 7.304], [2.166, 0.425, 1.969], [3.355, 4.222, 11.659], [8.746, 1.884, 6.526], [12.054, 5.644, 4.424], [6.262, 9.649, 4.023], [3.663, 0.437, 0.109], [7.955, 6.711, 6.625], [10.075, 0.036, 5.77], [3.214, 8.552, 11.43], [8.354, 8.452, 1.89], [2.172, 8.205, 0.628], [10.547, 6.022, 10.907], [10.876, 2.964, 2.864], [4.346, 6.48, 11.473], [0.945, 4.729, 9.124], [6.407, 9.646, 10.166], [5.194, 11.615, 3.269], [6.53, 5.461, 1.499], [2.171, 2.872, 8.304], [11.419, 5.11, 8.828], [6.374, 4.977, 6.279], [9.888, 3.12, 8.444], [2.693, 2.71, 2.407], [5.825, 4.371, 8.477], [3.576, 9.131, 7.334], [0.792, 7.156, 5.56], [7.693, 12.526, 0.597], [5.099, 8.415, 2.339], [11.237, 8.109, 11.836], [7.702, 3.476, 5.012], [12.795, 8.877, 7.037], [6.319, 3.157, 1.234], [2.94, 6.894, 6.37], [2.87, 9.454, 2.555], [0.113, 2.817, 5.105], [3.572, 12.319, 10.757], [1.888, 11.942, 8.945], [10.529, 0.618, 3.512], [2.289, 8.52, 9.216], [4.77, 6.205, 2.941], [9.752, 12.618, 10.128], [6.986, 0.162, 6.309], [0.992, 4.305, 2.223], [8.377, 11.056, 5.882], [12.813, 7.594, 0.658], [7.449, 7.977, 11.476], [4.107, 3.122, 9.643], [8.485, 10.226, 3.589], [7.076, 8.94, 6.251], [6.11, 2.596, 3.544], [9.315, 4.567, 3.729], [8.39, 6.224, 10.099], [4.116, 2.761, 0.505], [8.782, 6.019, 1.89], [2.513, 6.235, 2.17], [3.344, 2.052, 6.38], [0.92, 4.132, 11.442], [4.721, 10.41, 11.62], [4.412, 5.472, 5.097], [7.216, 1.897, 10.66], [1.402, 0.843, 5.853], [12.703, 5.267, 0.393], [5.084, 0.98, 9.688], [1.37, 7.901, 3.425], [6.654, 0.409, 3.986], [5.858, 7.305, 0.237], [10.324, 5.043, 0.176], [4.97, 6.42, 9.2], [3.962, 3.217, 4.399], [12.188, 2.242, 11.661], [5.415, 11.746, 0.766], [8.503, 12.445, 2.775], [7.994, 1.918, 0.062], [9.404, 11.433, 12.229], [10.357, 2.746, 0.404], [10.376, 6.887, 7.638], [11.361, 1.492, 9.533], [3.173, 11.49, 6.924], [5.653, 8.574, 8.194], [2.641, 6.322, 8.612], [0.696, 1.012, 8.246]]}}, "notes_on_the_results": {"known_limit": "A later test found that the cells of amorphous Si₇₃H₁₉C₈ at 1.978 g/cm³ (a packing of 87) have partly unmixed. On average, Si is 97% of the atoms in a cell's richer half and 52% in the other, where a random mix would give about 80% and 66%. The means over the cells may therefore depend on their size, and needn't be a uniform film's. "}, "run_times": ["melt and quenches on learned NEPs in LAMMPS, and an anneal on PET-MAD-S 1.6, 6 runs (115 to 117 atoms): 3,942 to 7,462 s each on 4 vCPUs (AMD EPYC, Intel Xeon).", "r²SCAN+rVV10 relaxation in VASP, 6 runs (115 to 117 atoms): 365 to 1,398 s each on 16 vCPUs (AMD EPYC, Intel Xeon).", "r²SCAN response to a field in VASP, 2 runs (115 atoms): 1,793 to 3,719 s each on 16 vCPUs (AMD EPYC, Intel Xeon).", "r²SCAN+rVV10 force constants in VASP, 2 runs (115 atoms): 960 to 1,205 s each on 16 vCPUs (AMD EPYC).", "r²SCAN+rVV10 elastic constants in VASP, 6 runs (115 to 117 atoms): 846 to 1,887 s each on 16 vCPUs (AMD EPYC, Intel Xeon).", "HSE06 levels in VASP, 4 runs (115 to 117 atoms): 87 to 241 s each on 16 vCPUs (AMD EPYC, Intel Xeon).", "r²SCAN optical spectrum in VASP, 4 runs (115 to 117 atoms): 437 to 922 s each on 16 vCPUs (AMD EPYC, Intel Xeon).", "r²SCAN response to a field in VASP, with no result, 2 runs: 122 to 141 s each on 16 vCPUs (AMD EPYC)."]}